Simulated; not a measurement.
{"formula": "Ta4Nb2In3C3", "space_group": "C2/c", "property": "orbital make-up of the electronic states", "method": {"name": "r²SCAN, with Löwdin's projections of the states", "program": "our DFT code", "known_error": "In our tests on 61 crystals, our DFT code and VASP agreed within 0.05 eV on a centre and 1 point on a share nine times in ten, but another choice of orbitals often changes a share by 10 to 60% of itself, and typically moves a centre by 0.1 eV, or by 0.3 for an early metal's d and 0.7 for a metal's p."}, "notes": ["Our DFT code projects the states on free atoms' orbitals, made orthogonal by Löwdin's method, and our own script averages over energy, so counts and shares are approximate.", "A shell's centre is the mean energy of the middle 80% of its filled states, over all its element's atoms, and its marks are the means around their 10% and 90% points. Its count includes its share of the bonds, so a formally empty shell has one too.", "Energies are from the Fermi level, and states are counted down to −17 eV. A shell may have gaps between its marks, so its centre is a mean and needn't be a level. Weight in a distant band can pull a mark far out, and the centre too.", "Densities of states are of both spins, and are converged to about 5%, except beside narrow peaks and in dips. Those at the Fermi level are averaged over about 0.1 eV, so beside a steep edge they take in its tail.", "The rest of the states lies in shells that aren't named, such as most elements' outer s, or in no orbital, as between the atoms. Most metals' empty p shells aren't projected on, so their neighbours' counts and shares take in part of that weight.", "These states are calculated without spin–orbit coupling, which would split In 5p and Ta 5d."], "structure": {"cell": {"a": 9.48, "b": 5.473, "c": 14.787, "beta": 102.33}, "sites": [["Ta", "8f", 0.1108, 0.0856, 0.0826], ["Ta", "8f", 0.2236, 0.0821, 0.4174], ["Nb", "8f", 0.0541, 0.4178, 0.9159], ["In", "4e", 0, 0.9185, 0.25], ["In", "8f", 0.1678, 0.4157, 0.2506], ["C", "4c", 0.25, 0.25, 0], ["C", "8f", 0.0846, 0.2465, 0.5]], "relaxed_in": "r²SCAN", "starting_structure": "a calculated one from the Open Quantum Materials Database"}, "values": {"filled_shells": {"Ta 5d": {"electrons_per_atom": 3.9, "centre_eV": -3.48, "lower_mark_eV": null, "upper_mark_eV": -0.7}, "Nb 4d": {"electrons_per_atom": 4.2, "centre_eV": -3.26, "lower_mark_eV": -8.0, "upper_mark_eV": -0.6}, "In 5s": {"electrons_per_atom": 1.1, "centre_eV": -6.31, "lower_mark_eV": -9.2, "upper_mark_eV": -3.0}, "In 5p": {"electrons_per_atom": 2.2, "centre_eV": -3.66, "lower_mark_eV": -7.9, "upper_mark_eV": -1.5}, "C 2p": {"electrons_per_atom": 3.2, "centre_eV": -5.18, "lower_mark_eV": -6.8, "upper_mark_eV": -3.7}}, "states_at_the_fermi_level_per_eV_per_atom": 0.41, "mean_states_per_eV_per_atom_in_ranges_from_the_fermi_level": {"−1.5 to 0 eV": 0.34, "−0.3 to 0 eV": 0.44, "0 to 0.3 eV": 0.37, "0 to 1.5 eV": 0.54}, "shares_at_the_fermi_level_percent": {"Ta 5d": 52, "Nb 4d": 33, "In 5p": 7, "C 2p": 4, "the rest": 3}, "states_at_the_fermi_level_per_eV_per_atom_of_its_element": {"Ta 5d": 0.64, "Nb 4d": 0.81, "In 5s": 0.004, "In 5p": 0.12, "C 2p": 0.063}}, "ground_state": {"method": "r²SCAN", "program": "our DFT code", "energy_above_hull_meV_per_atom": 35, "magnetic_order": "none"}, "notes_on_the_results": {"notes": ["Part of Ta 5d lies far down, among the s bands, which pull its lower mark down to −8.4 eV, so that isn't given as a value.", "Within 1.5 eV of the Fermi level the density of states, per eV and atom and averaged over about 0.1 eV, is highest (0.76) at +1.10 eV. Within 1.5 eV of the Fermi level it is lowest (0.23) at −0.55 eV."]}, "run_times": {"this_property": ["Our DFT code, r²SCAN single point with density of states (24 atoms, 192 k-points, 980-point k-mesh for the density of states): 62 s on 16 vCPUs (AMD EPYC)."]}}